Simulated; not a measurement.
{"formula": "KCr(PO4)F", "space_group": "Pna2_1", "property": "electric field gradients and quadrupole couplings", "method": {"name": "r²SCAN+U (U = 1 eV on Cr)", "program": "dft", "known_error": "In our tests on 74 crystals, none a known magnet or with a U, 83 quadrupole couplings lay typically 10% from the measured ones, but small ones can be far off, and in four salts with nearly degenerate d orbitals Fe's Mössbauer splittings were mostly 1.6 to 3 times too large."}, "notes": ["The gradients are for atoms at rest. Vzz is the tensor's principal value of largest size. A coupling is the size of eQVzz/h, for the isotope's tabulated quadrupole moment Q (Stone, IAEA, INDC(NDS)-0833, 2021). A site's number counts its element's sites in the structure's order.", "The gradients are those of the magnetic state, whose order, uneven filling of the orbitals or slight distortion can give a site a gradient or an asymmetry that the structure's symmetry forbids. Where it makes a site's atoms differ, the largest is given. An NQR line leaves out the hyperfine field of that order, which would split it.", "The remaining notes are on the crystal's structure and ground state.", "In our tests on oxides, the gap in r²SCAN with a U missed measured ones by 0.5 eV on average, and was about as often too wide as too narrow.", "r²SCAN+U can choose the wrong magnetic order, or give one to a crystal that really has none."], "caution": "Some of these results are doubtful; see the notes after them.", "structure": {"cell": {"a": 12.74, "b": 6.339, "c": 10.546}, "sites": [["K", "4a", 0.1045, 0.1989, 0], ["K", "4a", 0.1197, 0.7755, 0.2548], ["Cr", "4a", 0.1149, 0.499, 0.5528], ["Cr", "4a", 0.2473, 0.752, 0.8043], ["P", "4a", 0.0003, 0.3286, 0.3028], ["P", "4a", 0.1826, 0.0023, 0.5526], ["O", "4a", 0.0104, 0.5331, 0.6829], ["O", "4a", 0.0144, 0.4838, 0.4143], ["O", "4a", 0.0955, 0.8135, 0.8229], ["O", "4a", 0.0989, 0.1909, 0.2862], ["O", "4a", 0.1121, 0.1927, 0.5792], ["O", "4a", 0.1126, 0.8095, 0.5238], ["O", "4a", 0.2437, 0.5396, 0.9382], ["O", "4a", 0.2438, 0.456, 0.1655], ["F", "4a", 0.2278, 0.5296, 0.6783], ["F", "4a", 0.2276, 0.4779, 0.4252]], "relaxed_in": "r²SCAN+U (U = 1 eV on Cr)", "starting_structure": "a measured one from the Crystallography Open Database"}, "values": {"sites": {"K1": {"Vzz_1e21_V_per_m2": -1.85, "asymmetry": 0.73, "Vzz_axis": "towards a neighbouring F", "isotope": "39K", "quadrupole_coupling_size_MHz": 2.7, "highest_NQR_line_MHz": 1.47}, "K2": {"Vzz_1e21_V_per_m2": -2.99, "asymmetry": 0.57, "Vzz_axis": "at 48° to its shortest bond (to F)", "isotope": "39K", "quadrupole_coupling_size_MHz": 4.35, "highest_NQR_line_MHz": 2.29}, "Cr1": {"Vzz_1e21_V_per_m2": -1.55, "asymmetry": 0.53, "isotope": "53Cr", "quadrupole_coupling_size_MHz": 5.63, "highest_NQR_line_MHz": 2.94}, "Cr2": {"Vzz_1e21_V_per_m2": 4.65, "asymmetry": 0.84, "isotope": "53Cr", "quadrupole_coupling_size_MHz": 16.9, "highest_NQR_line_MHz": 9.38}, "P1": {"Vzz_1e21_V_per_m2": -1.27, "asymmetry": 0.68}, "P2": {"Vzz_1e21_V_per_m2": -1.04, "asymmetry": 0.7}, "O1": {"Vzz_1e21_V_per_m2": 9.97, "asymmetry": 0.34, "isotope": "17O", "quadrupole_coupling_size_MHz": 6.17, "highest_NQR_line_MHz": 1.81}, "O2": {"Vzz_1e21_V_per_m2": 9.76, "asymmetry": 0.36, "isotope": "17O", "quadrupole_coupling_size_MHz": 6.04, "highest_NQR_line_MHz": 1.77}, "O3": {"Vzz_1e21_V_per_m2": 9.39, "asymmetry": 0.53, "isotope": "17O", "quadrupole_coupling_size_MHz": 5.81, "highest_NQR_line_MHz": 1.66}, "O4": {"Vzz_1e21_V_per_m2": 9.6, "asymmetry": 0.44, "isotope": "17O", "quadrupole_coupling_size_MHz": 5.94, "highest_NQR_line_MHz": 1.72}, "O5": {"Vzz_1e21_V_per_m2": 9.93, "asymmetry": 0.34, "isotope": "17O", "quadrupole_coupling_size_MHz": 6.15, "highest_NQR_line_MHz": 1.8}, "O6": {"Vzz_1e21_V_per_m2": 9.88, "asymmetry": 0.33, "isotope": "17O", "quadrupole_coupling_size_MHz": 6.12, "highest_NQR_line_MHz": 1.8}, "O7": {"Vzz_1e21_V_per_m2": 9.44, "asymmetry": 0.42, "isotope": "17O", "quadrupole_coupling_size_MHz": 5.85, "highest_NQR_line_MHz": 1.7}, "O8": {"Vzz_1e21_V_per_m2": 9.56, "asymmetry": 0.33, "isotope": "17O", "quadrupole_coupling_size_MHz": 5.91, "highest_NQR_line_MHz": 1.74}, "F1": {"Vzz_1e21_V_per_m2": 8.95, "asymmetry": 0.63}, "F2": {"Vzz_1e21_V_per_m2": 8.79, "asymmetry": 0.58}}}, "ground_state": {"method": "r²SCAN+U", "program": "dft", "energy_above_hull_meV_per_atom": 0, "magnetic_order": "ferromagnetic", "kind_of_order_is_decided_in_this_method": false}, "notes_on_the_results": {"notes": ["Where the asymmetry is near 1, Vzz's sign and axis say little.", "The remaining notes are on the crystal's structure and ground state.", "The magnetic order is undecided, since the lowest states are too close to rank with confidence.", "The gap depends on the order: in r²SCAN+U and on the same k-points, another state, with opposed spins and no net moment, has a gap that is 0.10 eV wider."]}, "run_times": {"this_property": ["r²SCAN+U single point with electric field gradients (64 atoms, 54 k-points, spin-polarised): 7.2 min on 16 vCPUs (Intel Xeon)."]}}